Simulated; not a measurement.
{"formula": "MnC4H4O4·4H2O", "space_group": "P-1", "property": "Bader charges", "method": {"name": "r²SCAN+U+rVV10 (U = 1.7 eV on Mn), with Bader's analysis of the density", "program": "our DFT code", "known_error": "In our tests on over 100 crystals, our DFT code's and VASP's mean charges of an element differed by 0.01 e in the median, and by about 0.3 e at most, in perchlorates, where our DFT code's match a calculation with all the electrons."}, "notes": ["Sites are numbered by element in the order of the structure's list, and are given only where an element's atoms differ by 0.05 e or more.", "A Bader charge is not an oxidation state: in a salt it's usually smaller, and in an alloy it also counts how the atoms share the space.", "Our own script averages the atoms' charges, and gives any maximum of the density on a bond between two like atoms of a non-metal or metalloid to those atoms.", "The remaining notes are on the crystal's structure and ground state.", "In our tests on oxides of divalent Mn or Ni, the gap in r²SCAN with a U was mostly too narrow, by up to 1.8 eV.", "r²SCAN+U+rVV10 can choose the wrong magnetic order, or give one to a crystal that really has none."], "caution": "The crystal's structure or ground state is in some doubt; see the notes after the results.", "values": {"mean_charges_e": {"Mn": 1.64, "H": 0.45, "C": 0.84, "O": -1.29}, "charges_of_unlike_sites_e": {"H1": 0.06, "H2": 0.06, "H3": 0.64, "H4": 0.64, "H5": 0.64, "H6": 0.63, "C1": -0.01, "C2": 1.69}, "mean_basin_volumes_Å3": {"Mn": 10.0, "H": 3.0, "C": 6.6, "O": 16.4}}, "structure": {"cell": {"a": 5.212, "b": 5.298, "c": 7.781, "alpha": 84.19, "beta": 76.22, "gamma": 78.66}, "sites": [["Mn", "1a", 0, 0, 0], ["H", "2i", 0.1312, 0.3205, 0.3484], ["H", "2i", 0.1525, 0.4389, 0.6504], ["H", "2i", 0.2019, 0.4496, 0.058], ["H", "2i", 0.2725, 0.8396, 0.6414], ["H", "2i", 0.4299, 0.259, 0.9465], ["H", "2i", 0.442, 0.9974, 0.7102], ["C", "2i", 0.0309, 0.5083, 0.4002], ["C", "2i", 0.2109, 0.6978, 0.3154], ["O", "2i", 0.2351, 0.2872, -0.0006], ["O", "2i", 0.2515, 0.7276, 0.1452], ["O", "2i", 0.3006, 0.8919, 0.7518], ["O", "2i", 0.3162, 0.8138, 0.4039]], "relaxed_in": "r²SCAN+U+rVV10 (U = 1.7 eV on Mn)", "starting_structure": "a measured one from the Crystallography Open Database"}, "ground_state": {"method": "r²SCAN+U+rVV10", "program": "our DFT code", "energy_above_hull_meV_per_atom": 51, "magnetic_order": "ferromagnetic", "kind_of_order_is_decided_in_this_method": false}, "notes_on_the_results": {"notes": ["The remaining notes are on the crystal's structure and ground state.", "Its volume ends 5% smaller than in the measured structure from which it began. The calculation leaves out thermal and zero-point expansion.", "The magnetic order is undecided, since the lowest states are too close to rank with confidence."]}, "run_times": {"this_property": ["Our DFT code, r²SCAN+U+rVV10 single point with Bader charges (25 atoms, 196 k-points, spin-polarised): 30 s on 16 vCPUs (AMD EPYC)."]}}